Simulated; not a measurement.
{"property": "XPS core-level shifts at a defect", "host": "monoclinic ZrO₂", "formula": "ZrO2", "space_group": "P2_1/c", "defect": "La on a site of Zr next to an interstitial F", "symbol": "La_Zr–F_i(-2)", "charge": -2, "series": ["Core-level shifts of F in monoclinic ZrO₂", "Core-level shifts of the host's atoms around a guest on a site of Zr next to an interstitial F in monoclinic ZrO₂"], "method": "Every value is calculated by DFT, and not measured, in the plane-wave PAW program VASP 6.6.1. The cell has 144 sites, on a lattice from r²SCAN in our DFT code, with one mean-value k-point, a cutoff of 410 eV and the PAW files F, La, O and Zr_sv. The start is the lowest state of this charge in an earlier search of many sites, shapes and spins, in r²SCAN and HSE06. Its relaxation is in the meta-GGA r²SCAN, as a closed shell. That state's bonds, charges and core levels are used to choose at most three atoms, within 5.5 Å of the defect. On that structure, r²SCAN, the screened hybrid HSE06 and the GGA PBEsol give each one's binding energy as the difference of two total energies (ΔSCF), without and with a whole core hole. Its electron leaves the cell, the valence electrons relax, and the atoms and the other core electrons are held. The hole has no spin, and there is no spin–orbit coupling. Such an energy holds a constant of the PAW file, so only its shift is given, from a reference in the same supercell. Our own code aligns each cell with the perfect one by its far atoms' core levels, and takes out the potential of a charged defect's images, as Kumagai and Oba's point charges (Phys. Rev. B 89, 195205) in the crystal's calculated static permittivity. Bader charges are from critic2, with the smooth valence density summed in the whole density's basins, so they can differ from all-electron ones. The warm-ups start from neutral atoms' density, which in a charged cell draws a harmless warning from VASP's mixer (BRMIX).", "definitions": "A positive shift is to a higher binding energy. It's that between two peaks of one sample, with one Fermi level, in the limit of few defects. A defect that moves the Fermi level also moves all the peaks together, which isn't counted. A charged defect's own potential is counted, with no screening by free carriers or by a nearby defect of the other sign. The initial-state part is from the Kohn–Sham core level in the ground state, and the screening part is the rest, which is negative where the electrons screen the hole better than at the reference. The final state is the one that an SCF with a closed shell reached, and there are no satellites, widths or intensities. Few atoms lie beside a dilute defect, so a shift doesn't show that its peak could be seen. A small v is a vacancy.", "lab_check": "This method missed its lab check, whose mark was a mean miss of 25%. On 36 shifts of a host's atom with one or two known bonds changed, r²SCAN's mean miss was 0.63 eV, or 56% of the measured shifts' mean size (59% in HSE06 and 52% in PBEsol). Of the 34 that were measured at 0.3 eV or more, it gave 33 the right sign and 1 almost no shift, but it gave the smaller shift of Si–H in silicon the wrong sign. All are lines of O, C, Si, Ge or As, so no metal's line was checked, and none was measured at a lone defect in a bulk crystal. They are of the same bond at a surface, at an interface or in a film, where its strain, screening and charge differ. Our shift was too large in 13 of the 14 where our defect was charged (mostly O–H), and too small in 15 of the 22 where it was neutral. On 6 shifts between two forms of a guest, mostly in heavily doped or implanted samples, r²SCAN's mean miss was 2.55 eV (89%), with every sign right. Most of that miss is from two shifts in SiO₂ between forms of opposite charge, which it made about 2.5 times too large.", "known_error": "In our tests in r²SCAN, a cell about twice as large moved 35 shifts at 16 charged defects by a mean 0.02 eV (1.5% of their mean size) and at most 0.08, and 12 shifts at 6 neutral ones by a mean 0.04 eV (6%) and at most 0.15, at a deep defect in silicon. A cutoff of 600 eV with harder PAW files for the light elements moved 20 shifts by a mean 0.01 eV (0.7%). Like atoms' core levels in the perfect cells differ by up to 0.04 eV, and mostly by under 0.01, so a shift of under 0.1 eV means little. Searching 61 defects again, with three times the random moves, found a lower state at 7 of their 183 stable charges (4%).", "notes": ["A list of an atom's neighbours stops at twelve or fourteen, and may skip mere contacts, so more atoms can lie within its range of lengths.", "La's own line isn't given, as charge that falls into its 4f shell splits that line."], "lines": [{"line": "F 1s", "atom": "F1", "which": "the defect's own F", "neighbours_in_r²SCAN": "3 Zr at 2.25 to 2.81 Å, 8 O at 2.38 to 2.87 Å and 1 La at 2.48 Å", "Bader_charge_in_r²SCAN_e": -0.81, "against": "the line of F_O(+1) in the same crystal", "shift_eV": {"r²SCAN": -1.87, "HSE06": -1.95, "PBEsol": -1.78}, "agreement_between_methods": "The three methods agree on the sign. They span 0.17 eV, or 9% of their mean size.", "parts_in_r²SCAN_eV": {"initial_state": -1.71, "screening": -0.16}, "alignment_and_images_included_in_r²SCAN_eV": -0.36, "reference_sites_in_r²SCAN": [{"neighbours": "3 Zr at 2.17 to 2.30 Å and 6 O at 2.50 to 2.80 Å", "Bader_charge_e": -0.8}]}, {"line": "O 1s", "atom": "O8", "which": "the O whose bonds the defect changes most, or one of several such, which is on or near a site of its own, 2.4 Å from the nearest part of the defect", "neighbours_in_r²SCAN": "3 Zr at 2.01 to 2.89 Å, 1 La at 2.37 Å, 1 F at 2.40 Å and 1 O at 2.41 Å", "Bader_charge_in_r²SCAN_e": -1.28, "against": "the line of O on the same kind of site in the perfect crystal", "shift_eV": {"r²SCAN": -0.97, "HSE06": -0.99, "PBEsol": -0.91}, "shift_from_the_mean_line_of_all_its_sites_eV": {"r²SCAN": -1.19, "HSE06": -1.24, "PBEsol": -1.13}, "agreement_between_methods": "The three methods agree on the sign. They span 0.08 eV, or 8% of their mean size.", "parts_in_r²SCAN_eV": {"initial_state": -0.9, "screening": -0.07}, "alignment_and_images_included_in_r²SCAN_eV": -0.19, "reference_sites_in_r²SCAN": [{"share": 0.5, "neighbours": "4 Zr at 2.15 to 2.27 Å", "Bader_charge_e": -1.36, "shift_from_the_mean_eV": 0.22}, {"is_this_atom's": true, "share": 0.5, "neighbours": "3 Zr at 2.05 to 2.16 Å", "Bader_charge_e": -1.3, "shift_from_the_mean_eV": -0.22}]}, {"line": "Zr 3d", "atom": "Zr3", "which": "the Zr whose bonds the defect changes most, or one of several such, which is on or near a site of its own, 2.3 Å from the nearest part of the defect", "neighbours_in_r²SCAN": "7 O at 2.01 to 2.32 Å and 1 F at 2.25 Å", "Bader_charge_in_r²SCAN_e": 2.65, "against": "the line of Zr in the perfect crystal", "shift_eV": {"r²SCAN": -0.35, "HSE06": -0.36, "PBEsol": -0.35}, "agreement_between_methods": "The three methods agree on the sign. They span 0.01 eV, or 3% of their mean size.", "parts_in_r²SCAN_eV": {"initial_state": -0.32, "screening": -0.03}, "alignment_and_images_included_in_r²SCAN_eV": -0.18, "reference_sites_in_r²SCAN": [{"neighbours": "7 O at 2.05 to 2.27 Å", "Bader_charge_e": 2.66}]}], "structure_in_r²SCAN": {"shape": "One F lies between the sites, with 3 Zr at 2.25 to 2.81 Å, 8 O at 2.38 to 2.87 Å and 1 La at 2.48 Å. One La lies on a 7-fold site of Zr, with 7 O at 2.29 to 2.50 Å and 1 F at 2.48 Å. Those two atoms are 2.48 Å apart. Of the host's other atoms, these have drawn together: Zr–O from 3.74 to 2.89 Å.", "largest_force_eV_per_Å": 0.02, "triplet_above_the_closed_shell_at_this_structure_and_k_point_eV": 4.22, "nearest_and_most_shifted_atoms": {"columns": "atom, x, y and z (Å from the defect's middle), Bader charge (e), and initial-state shift (eV; F 1s, O 1s and Zr 3d) from its own site in the perfect crystal, or for one of the defect's own atoms from its reference", "rows": ["F1 1.162 -0.150 -0.413 -0.81 -1.71", "La2 -1.162 0.150 0.414 +2.15 –", "Zr3 1.556 -2.324 0.031 +2.65 -0.32", "Zr4 1.994 -0.173 -2.514 +2.67 -0.14", "O5 -0.197 2.118 -0.241 -1.28 -0.72", "O6 -2.070 -1.384 -1.088 -1.36 -0.44", "O7 -0.439 0.979 2.500 -1.29 -0.53", "O8 0.243 -1.528 1.328 -1.28 -0.90", "O9 2.782 1.392 -1.215 -1.34 -0.38", "O10 0.913 -1.889 -2.032 -1.30 -0.41", "O11 3.268 -1.257 -0.969 -1.35 -0.49", "O12 -2.565 -1.395 1.747 -1.34 -0.45", "O13 -2.956 1.439 1.539 -1.36 -0.56", "O14 -2.528 1.373 -1.281 -1.36 -0.54", "O15 2.253 1.402 1.461 -1.36 -0.37", "O16 0.254 0.897 -2.814 -1.31 -0.21"]}, "references": {"F_O(+1)": "One F lies on a 3-fold site of O, with 3 Zr at 2.17 to 2.30 Å and 6 O at 2.50 to 2.80 Å. The site of O that holds F is of kind 2 of 2, which has 3 Zr at 2.05 to 2.16 Å in the perfect crystal."}, "primitive_cell_Å": ["5.1534 0.0000 -0.0098", "0.0000 5.2249 0.0000", "-0.8617 0.0000 5.2606"], "supercell_matrix": [[-1, -2, -1], [1, -2, 1], [-2, 1, 1]], "nearest_image_Å": 12.5}, "run_times": ["r²SCAN relaxation in VASP, with core levels and a triplet's single point, 2 runs (144 to 145 atoms): 848 to 2,040 s each on 16 vCPUs (AMD EPYC).", "r²SCAN relaxation of the perfect cell in VASP, with core levels and Bader charges (144 atoms): 405 s on 16 vCPUs (AMD EPYC).", "r²SCAN single point in VASP, and its Bader charges in critic2, 3 runs (144 to 145 atoms): 243 to 312 s each on 16 vCPUs (AMD EPYC).", "r²SCAN single points without a core hole and with each, in VASP, from a semilocal warm-up, 4 runs (144 to 145 atoms): 260 to 1,692 s each on 16 vCPUs (AMD EPYC).", "HSE06 single point without a core hole, in VASP, from a semilocal warm-up, 3 runs (144 to 145 atoms): 1,351 to 1,776 s each on 16 vCPUs (AMD EPYC).", "HSE06 single point with a core hole, in VASP, from a semilocal warm-up, 7 runs (144 to 145 atoms): 846 to 1,809 s each on 16 vCPUs (AMD EPYC).", "PBEsol single points without a core hole and with each, in VASP, from a semilocal warm-up, 4 runs (144 to 145 atoms): 239 to 570 s each on 16 vCPUs (AMD EPYC, Intel Xeon).", "PBEsol single point without a core hole, in VASP, from a semilocal warm-up (144 atoms): 140 s on 16 vCPUs (AMD EPYC)."]}